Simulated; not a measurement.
{"formula": "Sc2IrPtAl4", "space_group": "Amm2", "property": "optical response and colour of a metal", "method": {"name": "r²SCAN", "program": "dft", "known_error": "In our tests on 21 metals, its reflectance near 633 nm missed the measured one by 4 percentage points in the median, but by 19 to 28 in copper, TiN and AuAl₂, and in an earlier test by 38 in VN."}, "notes": ["The spectrum is that of independent particles, without local fields or spin–orbit coupling. The free electrons' damping isn't calculated, but taken as 0.1 eV. The transitions between bands are smeared by 0.1 eV, and their lifetimes, which would smooth peaks and dips, are left out.", "A reflectance is a flat surface's at normal incidence, and the colour is that of its mirror reflection in daylight. They and ε are means over polarisations. The film is free-standing and has that mean ε, and the sunlight is AM1.5G. The sphere is far smaller than the wavelength, and a value for a range is a mean over photon energy.", "The lowest plasmon is taken as the first energy at which ε₁ rises through zero with an ε₂ under 2, or under 5 if that zero is sharp. The strongest peak of energy loss can lie far higher. Over 8 eV ε₁ often grazes zero, so the plasmon can be many eV wide, and another zero could have counted. Its energy hasn't been tested against measurement."], "values": {"unscreened_plasma_energy_of_free_electrons_eV": 4.15, "least_unscreened_plasma_energy_over_polarisations_eV": 3.6, "polarisation_of_plasmon_and_onset": "along b", "lowest_plasmon_eV": 16.9, "interband_onset_eV": null, "reflectance_percent": {"450 nm": 45, "550 nm": 53, "633 nm": 55, "650 nm": 56}, "permittivity_at_633_nm": {"ε1": -2.4, "ε2": 18}, "interband_ε2": {"0.5 eV": 42, "0.75 eV": 34, "1 eV": 30, "1.25 eV": 25, "1.5 eV": 27, "2 eV": 17, "3 eV": 12, "5 eV": 8.9}, "plasmonic_quality_−ε1/ε2_at_633_nm": 0.14, "colour_CIELAB": {"L*": 77, "a*": 0, "b*": 7, "C*": 7}, "sunlight_absorbed_by_an_opaque_piece_percent": 43, "daylight_through_a_10_nm_film_percent": 28, "width_of_hyperbolic_range_eV": 0.0, "absorption_of_a_small_sphere_in_water_um2_per_um3": {"400 to 700 nm": 18, "700 to 1350 nm": 5.3}, "mean_interband_ε2_from_800_to_2500_nm": 30}, "structure": {"cell": {"a": 6.916, "b": 4.138, "c": 9.657}, "sites": [["Sc", "2a", 0, 0, 0], ["Sc", "2b", 0.5, 0, 0.1429], ["Ir", "2a", 0, 0, 0.2812], ["Pt", "2b", 0.5, 0, 0.8606], ["Al", "4c", 0.1966, 0, 0.715], ["Al", "4c", 0.3002, 0, 0.4273]], "relaxed_in": "r²SCAN", "starting_structure": "a calculated one from the Open Quantum Materials Database"}, "ground_state": {"method": "r²SCAN", "program": "dft", "energy_above_hull_meV_per_atom": 40, "magnetic_order": "none"}, "notes_on_the_results": {"notes": ["The free electrons' plasma energy is 4.15 eV (3.6 along a, 4.7 along b and 4.0 along c). The plasmon is given for light polarised along b, where the crystal conducts best. That polarisation's ε₁ first rises through zero at 2.60 eV, but with an ε₂ of 8.1 that is too damped to count as a plasmon. The lowest zero that is sharp, or has little loss, is the plasmon at 16.90 eV.", "For light polarised along b, the ε₂ of the transitions between bands is already over 1 at 0.3 eV, the lowest energy that is looked at, so no onset is given. A clear window, in which it stays under 1 just above the plasmon, is looked for only where the plasmon lies under 5 eV.", "At 633 nm, by axis, ε is −1.9 + 21i along a, −6.0 + 14i along b and 0.67 + 18i along c. Depending on the polarisation, it reflects 56% along a, 58% along b and 51% along c, a contrast of 7 points.", "The absorption of a small sphere of it in water has no strong, clear peak between 0.5 and 5 eV, but rises to 52 μm² per μm³ by 5 eV. The sphere's plasmon needs ε₁ near −3.5 and a small ε₂.", "From 2.61 eV to 5.37 eV, ε₁ is negative for one polarisation and positive for another, and that is the widest of several such stretches. But to count as hyperbolic it has to be larger in size than ε₂ in both, and no such range is 0.05 eV wide. Within that stretch it comes nearest at 4.93 eV, where ε is −3.1 + 8.7i along a, 0.78 + 8.9i along b and 3.3 + 9.6i along c."]}, "run_times": {"this_property": ["r²SCAN single point with independent-particle optics (8 atoms, 480 k-points, 240-point k-mesh for the optics, 98 bands, k·p interpolation between the k-points): 66 s on 4 vCPUs (AMD EPYC)."]}}